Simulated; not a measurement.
{"series": "A free film of a compound in the phase monoclinic (P2₁/c) with (011) faces, 8 layers of cations thick, at its crystal's own lattice, with 2 × (O replaced by 2 F) on each face of the cell", "what_changes": "the compound", "about": "These values are gathered from the members' own records, and the series may have further members that aren't given here. A pair of members is compared in the methods that have both. The methods disagree on it if two put it in opposite orders, each by more than any stated margin, and it's otherwise too close to tell if one is within that margin. Signs are counted likewise. A percentage is null where the mean size is within the margin. Agreement between methods doesn't show that they're right.", "quantities": [{"quantity": "the mean surface energy of its two faces, against free HF and H2O at 0 K, in J/m²", "methods_and_checks": ["Single points, in VASP unless another code is named, on r²SCAN+rVV10 structures that the learned potential PET-MAD searched, at 0 K with static nuclei. One-shot HSE06 is HSE06's energy and levels on r²SCAN+rVV10's orbitals, without self-consistency. It hasn't been checked against measurements. A search with twice the effort, from another seed, found a lower form, by over 0.02 J/m², in 3 of 34 films with an ending or moved ions that keep their phase. The largest gain was 0.09 J/m², or 8% of their mean surface energy. The records give the forms so found, but a film with no such start may have missed as much."], "members": [{"member": "HfO2", "r²SCAN+rVV10": -0.311, "r²SCAN": -0.507, "PBEsol": -0.398, "LDA": -0.376, "one-shot HSE06": -0.482}, {"member": "ZrO2", "r²SCAN+rVV10": -0.377, "r²SCAN": -0.557, "PBEsol": -0.455, "LDA": -0.43, "one-shot HSE06": -0.539}, {"member": "Hf0.5Zr0.5O2", "r²SCAN+rVV10": -0.346, "r²SCAN": -0.535, "PBEsol": -0.427, "LDA": -0.403, "one-shot HSE06": -0.513}], "agreement": {"margin": 0.02, "all methods": {"on_each_member's_sign": {"agree": 3, "disagree": 0}, "on_each_pair's_order": {"agree": 3, "disagree": 0}}, "r²SCAN against r²SCAN+rVV10": {"on_each_member's_sign": {"agree": 3, "disagree": 0}, "on_each_pair's_order": {"agree": 3, "disagree": 0}, "mean_difference": -0.188, "mean_absolute_difference_as_percent_of_the_mean_size": 54.6, "mean_absolute_difference_in_changes_between_members_as_percent_of_their_mean_size": 24.2}, "PBEsol against r²SCAN+rVV10": {"on_each_member's_sign": {"agree": 3, "disagree": 0}, "on_each_pair's_order": {"agree": 3, "disagree": 0}, "mean_difference": -0.082, "mean_absolute_difference_as_percent_of_the_mean_size": 23.8, "mean_absolute_difference_in_changes_between_members_as_percent_of_their_mean_size": 13.6}, "LDA against r²SCAN+rVV10": {"on_each_member's_sign": {"agree": 3, "disagree": 0}, "on_each_pair's_order": {"agree": 3, "disagree": 0}, "mean_difference": -0.0583, "mean_absolute_difference_as_percent_of_the_mean_size": 16.9, "mean_absolute_difference_in_changes_between_members_as_percent_of_their_mean_size": 18.2}, "one-shot HSE06 against r²SCAN+rVV10": {"on_each_member's_sign": {"agree": 3, "disagree": 0}, "on_each_pair's_order": {"agree": 3, "disagree": 0}, "mean_difference": -0.167, "mean_absolute_difference_as_percent_of_the_mean_size": 48.4, "mean_absolute_difference_in_changes_between_members_as_percent_of_their_mean_size": 13.6}}}, {"quantity": "the film's energy over the compound's usual crystal, against free HF and H2O at 0 K, in meV per cation", "methods_and_checks": ["Single points, in VASP unless another code is named, on r²SCAN+rVV10 structures that the learned potential PET-MAD searched, at 0 K with static nuclei. One-shot HSE06 is HSE06's energy and levels on r²SCAN+rVV10's orbitals, without self-consistency. It hasn't been checked against measurements. A search with twice the effort, from another seed, found a lower form, by over 0.02 J/m², in 3 of 34 films with an ending or moved ions that keep their phase. The largest gain was 0.09 J/m², or 8% of their mean surface energy. The records give the forms so found, but a film with no such start may have missed as much."], "members": [{"member": "HfO2", "r²SCAN+rVV10": -90.5, "r²SCAN": -147.3, "PBEsol": -115.7, "LDA": -109.4, "one-shot HSE06": -140.2}, {"member": "ZrO2", "r²SCAN+rVV10": -111.6, "r²SCAN": -164.9, "PBEsol": -134.6, "LDA": -127.4, "one-shot HSE06": -159.6}, {"member": "Hf0.5Zr0.5O2", "r²SCAN+rVV10": -101.6, "r²SCAN": -156.8, "PBEsol": -125.4, "LDA": -118.3, "one-shot HSE06": -150.5}], "agreement": {"margin": 3.0, "all methods": {"on_each_member's_sign": {"agree": 3, "disagree": 0}, "on_each_pair's_order": {"agree": 3, "disagree": 0}}, "r²SCAN against r²SCAN+rVV10": {"on_each_member's_sign": {"agree": 3, "disagree": 0}, "on_each_pair's_order": {"agree": 3, "disagree": 0}, "mean_difference": -55.1, "mean_absolute_difference_as_percent_of_the_mean_size": 54.4, "mean_absolute_difference_in_changes_between_members_as_percent_of_their_mean_size": 16.6}, "PBEsol against r²SCAN+rVV10": {"on_each_member's_sign": {"agree": 3, "disagree": 0}, "on_each_pair's_order": {"agree": 3, "disagree": 0}, "mean_difference": -24.0, "mean_absolute_difference_as_percent_of_the_mean_size": 23.7, "mean_absolute_difference_in_changes_between_members_as_percent_of_their_mean_size": 10.4}, "LDA against r²SCAN+rVV10": {"on_each_member's_sign": {"agree": 3, "disagree": 0}, "on_each_pair's_order": {"agree": 3, "disagree": 0}, "mean_difference": -17.1, "mean_absolute_difference_as_percent_of_the_mean_size": 16.9, "mean_absolute_difference_in_changes_between_members_as_percent_of_their_mean_size": 14.7}, "one-shot HSE06 against r²SCAN+rVV10": {"on_each_member's_sign": {"agree": 3, "disagree": 0}, "on_each_pair's_order": {"agree": 3, "disagree": 0}, "mean_difference": -48.9, "mean_absolute_difference_as_percent_of_the_mean_size": 48.3, "mean_absolute_difference_in_changes_between_members_as_percent_of_their_mean_size": 8.1}}}, {"quantity": "the film's gap, in eV", "methods_and_checks": ["Single points, in VASP unless another code is named, on r²SCAN+rVV10 structures that the learned potential PET-MAD searched, at 0 K with static nuclei. One-shot HSE06 is HSE06's energy and levels on r²SCAN+rVV10's orbitals, without self-consistency. The crystals' ionisation energies in HSE06, one-shot or self-consistent, against 9 from photoemission on oxides and GaN: 7% off on average (our mark is 10%), and 3 are too large in size; the changes between them are 71% off (mark 50%), and 24 of 27 go the right way. This missed our marks. A search with twice the effort, from another seed, found a lower form, by over 0.02 J/m², in 3 of 34 films with an ending or moved ions that keep their phase. The largest gain was 0.09 J/m², or 8% of their mean surface energy. The records give the forms so found, but a film with no such start may have missed as much. One-shot gaps are wider than self-consistent ones by 10% in TiO2, 32% in CeO2, and within 5% of them in our other compounds that had both."], "members": [{"member": "HfO2", "r²SCAN+rVV10": 4.7, "one-shot HSE06": 5.9}, {"member": "ZrO2", "r²SCAN+rVV10": 4.31, "one-shot HSE06": 5.49}, {"member": "Hf0.5Zr0.5O2", "r²SCAN+rVV10": 4.41, "one-shot HSE06": 5.59}], "agreement": {"margin": 0.05, "one-shot HSE06 against r²SCAN+rVV10": {"on_each_member's_sign": {"agree": 3, "disagree": 0}, "on_each_pair's_order": {"agree": 3, "disagree": 0}, "mean_difference": 1.19, "mean_absolute_difference_as_percent_of_the_mean_size": 26.5, "mean_absolute_difference_in_changes_between_members_as_percent_of_their_mean_size": 5.1}}}, {"quantity": "the crystal's ionisation energy through the film's faces, as their mean, in eV", "methods_and_checks": ["Single points, in VASP unless another code is named, on r²SCAN+rVV10 structures that the learned potential PET-MAD searched, at 0 K with static nuclei. One-shot HSE06 is HSE06's energy and levels on r²SCAN+rVV10's orbitals, without self-consistency. The crystals' ionisation energies in HSE06, one-shot or self-consistent, against 9 from photoemission on oxides and GaN: 7% off on average (our mark is 10%), and 3 are too large in size; the changes between them are 71% off (mark 50%), and 24 of 27 go the right way. This missed our marks. A search with twice the effort, from another seed, found a lower form, by over 0.02 J/m², in 3 of 34 films with an ending or moved ions that keep their phase. The largest gain was 0.09 J/m², or 8% of their mean surface energy. The records give the forms so found, but a film with no such start may have missed as much. One-shot gaps are wider than self-consistent ones by 10% in TiO2, 32% in CeO2, and within 5% of them in our other compounds that had both."], "members": [{"member": "HfO2", "r²SCAN+rVV10": 9.76, "one-shot HSE06": 10.49}, {"member": "ZrO2", "r²SCAN+rVV10": 9.57, "one-shot HSE06": 10.3}, {"member": "Hf0.5Zr0.5O2", "r²SCAN+rVV10": 9.65, "one-shot HSE06": 10.38}], "agreement": {"margin": 0.05, "one-shot HSE06 against r²SCAN+rVV10": {"on_each_member's_sign": {"agree": 3, "disagree": 0}, "on_each_pair's_order": {"agree": 3, "disagree": 0}, "mean_difference": 0.73, "mean_absolute_difference_as_percent_of_the_mean_size": 7.6, "mean_absolute_difference_in_changes_between_members_as_percent_of_their_mean_size": 0.0}}}, {"quantity": "the energy of the change from the bare film, against free HF and H2O at 0 K, in eV for each (O replaced by 2 F)", "methods_and_checks": ["Single points, in VASP unless another code is named, on r²SCAN+rVV10 structures that the learned potential PET-MAD searched, at 0 K with static nuclei. One-shot HSE06 is HSE06's energy and levels on r²SCAN+rVV10's orbitals, without self-consistency. It hasn't been checked against measurements. A search with twice the effort, from another seed, found a lower form, by over 0.02 J/m², in 3 of 34 films with an ending or moved ions that keep their phase. The largest gain was 0.09 J/m², or 8% of their mean surface energy. The records give the forms so found, but a film with no such start may have missed as much."], "members": [{"member": "HfO2", "r²SCAN+rVV10": -2.67, "r²SCAN": -2.627, "PBEsol": -2.364, "LDA": -2.569, "one-shot HSE06": -2.439}, {"member": "ZrO2", "r²SCAN+rVV10": -2.579, "r²SCAN": -2.541, "PBEsol": -2.302, "LDA": -2.509, "one-shot HSE06": -2.398}, {"member": "Hf0.5Zr0.5O2", "r²SCAN+rVV10": -2.622, "r²SCAN": -2.582, "PBEsol": -2.33, "LDA": -2.534, "one-shot HSE06": -2.417}], "agreement": {"margin": 0.03, "all methods": {"on_each_member's_sign": {"agree": 3, "disagree": 0}, "on_each_pair's_order": {"agree": 1, "disagree": 0, "too_close_to_tell": 2}}, "r²SCAN against r²SCAN+rVV10": {"on_each_member's_sign": {"agree": 3, "disagree": 0}, "on_each_pair's_order": {"agree": 3, "disagree": 0}, "mean_difference": 0.0403, "mean_absolute_difference_as_percent_of_the_mean_size": 1.5, "mean_absolute_difference_in_changes_between_members_as_percent_of_their_mean_size": 5.5}, "PBEsol against r²SCAN+rVV10": {"on_each_member's_sign": {"agree": 3, "disagree": 0}, "on_each_pair's_order": {"agree": 2, "disagree": 0, "too_close_to_tell": 1}, "mean_difference": 0.292, "mean_absolute_difference_as_percent_of_the_mean_size": 11.1, "mean_absolute_difference_in_changes_between_members_as_percent_of_their_mean_size": 31.9}, "LDA against r²SCAN+rVV10": {"on_each_member's_sign": {"agree": 3, "disagree": 0}, "on_each_pair's_order": {"agree": 2, "disagree": 0, "too_close_to_tell": 1}, "mean_difference": 0.0863, "mean_absolute_difference_as_percent_of_the_mean_size": 3.3, "mean_absolute_difference_in_changes_between_members_as_percent_of_their_mean_size": 34.1}, "one-shot HSE06 against r²SCAN+rVV10": {"on_each_member's_sign": {"agree": 3, "disagree": 0}, "on_each_pair's_order": {"agree": 1, "disagree": 0, "too_close_to_tell": 2}, "mean_difference": 0.206, "mean_absolute_difference_as_percent_of_the_mean_size": 7.8, "mean_absolute_difference_in_changes_between_members_as_percent_of_their_mean_size": 54.9}}}, {"quantity": "the mean surface stress, in N/m", "methods_and_checks": ["Single points, in VASP unless another code is named, on r²SCAN+rVV10 structures that the learned potential PET-MAD searched, at 0 K with static nuclei. One-shot HSE06 is HSE06's energy and levels on r²SCAN+rVV10's orbitals, without self-consistency. It hasn't been checked against measurements. A search with twice the effort, from another seed, found a lower form, by over 0.02 J/m², in 3 of 34 films with an ending or moved ions that keep their phase. The largest gain was 0.09 J/m², or 8% of their mean surface energy. The records give the forms so found, but a film with no such start may have missed as much."], "members": [{"member": "HfO2", "r²SCAN+rVV10": -0.37}, {"member": "ZrO2", "r²SCAN+rVV10": -0.43}, {"member": "Hf0.5Zr0.5O2", "r²SCAN+rVV10": -0.4}]}]}